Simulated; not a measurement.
{"formula": "Cs6Ho21S34Cl", "space_group": "C2/m", "property": "orbital make-up of the electronic states", "method": {"name": "r²SCAN+rVV10, with Löwdin's projections of the states", "program": "our DFT code", "known_error": "In our tests on 61 crystals, our DFT code and VASP agreed within 0.05 eV on a centre and 1 point on a share nine times in ten, but another choice of orbitals often changes a share by 10 to 60% of itself, and typically moves a centre by 0.1 eV, or by 0.3 for an early metal's d and 0.7 for a metal's p."}, "notes": ["Our DFT code projects the states on free atoms' orbitals, made orthogonal by Löwdin's method, and our own script averages over energy, so counts and shares are approximate.", "A shell's centre is the mean energy of the middle 80% of its filled states, over all its element's atoms, and its marks are the means around their 10% and 90% points. Its count includes its share of the bonds, so a formally empty shell has one too.", "Energies are from the valence-band top, and states are counted down to −17 eV. A shell may have gaps between its marks, so its centre is a mean and needn't be a level. Weight in a distant band can pull a mark far out, and the centre too.", "The shares of the highest filled and the lowest empty state are means over any states that are degenerate with them. Those within 0.3 eV can differ, since a flatter band nearby can outweigh that state.", "The rest of the states lies in shells that aren't named, such as most elements' outer s, or in no orbital, as between the atoms. Most metals' empty p shells aren't projected on, so their neighbours' counts and shares take in part of that weight.", "The empty d shell of Cs isn't projected on, so the other atoms' shares take in part of that weight.", "The d shell of Ho is wide enough to take in part of the neighbours' states, so its weight in the filled states can be too high.", "These states are calculated without spin–orbit coupling, which would split Cs 5p.", "The remaining notes are on the crystal's structure and ground state.", "Ho is calculated as trivalent, with its 4f electrons held in the core, so their moment and levels are left out. Its PAW file is pslibrary's, regenerated with an added f projector that was set by agreement with VASP.", "The gap in r²SCAN+rVV10 is usually too narrow, but the 4f levels that are left out, above all Pr's and Tb's, can really lie inside a wide gap, and make the real one narrower still."], "structure": {"cell": {"a": 17.046, "b": 19.401, "c": 12.917, "beta": 128.68}, "sites": [["Cs", "4i", 0.269, 0, 0.4162], ["Cs", "8j", 0.0719, 0.3773, 0.7294], ["Ho", "2a", 0, 0, 0], ["Ho", "4g", 0, 0.1987, 0], ["Ho", "4g", 0, 0.4004, 0], ["Ho", "4h", 0, 0.1002, 0.5], ["Ho", "4i", 0.2569, 0, 0.7429], ["Ho", "8j", 0.1279, 0.2006, 0.3766], ["Ho", "8j", 0.1368, 0.1019, 0.8933], ["Ho", "8j", 0.2456, 0.2088, 0.7511], ["S", "4i", 0.0736, 0, 0.6922], ["S", "4i", 0.1842, 0, 0.061], ["S", "4i", 0.4417, 0, 0.8194], ["S", "8j", 0.0512, 0.1004, 0.1817], ["S", "8j", 0.0607, 0.1938, 0.6889], ["S", "8j", 0.0699, 0.2972, 0.1862], ["S", "8j", 0.183, 0.1041, 0.5632], ["S", "8j", 0.1841, 0.8015, 0.0631], ["S", "8j", 0.1886, 0.2987, 0.5579], ["S", "8j", 0.1894, 0.3999, 0.0763], ["Cl", "2d", 0, 0.5, 0.5]], "relaxed_in": "r²SCAN+rVV10", "starting_structure": "a measured one from the Crystallography Open Database"}, "values": {"filled_shells": {"Cs 5p": {"electrons_per_atom": 6.0, "centre_eV": -7.37, "lower_mark_eV": -7.5, "upper_mark_eV": -7.2}, "Ho 5d": {"electrons_per_atom": 1.8, "centre_eV": null, "lower_mark_eV": null, "upper_mark_eV": -1.1}, "S 3p": {"electrons_per_atom": 4.8, "centre_eV": -1.75, "lower_mark_eV": -3.1, "upper_mark_eV": -0.6}, "Cl 3p": {"electrons_per_atom": 5.8, "centre_eV": -1.91, "lower_mark_eV": -2.4, "upper_mark_eV": -1.7}}, "shares_within_0.3_eV_of_the_valence_band_top_percent": {"S 3p": 90, "Ho 5d": 8, "the rest": 2}, "shares_within_0.3_eV_of_the_conduction_band_bottom_percent": {"Ho 5d": 80, "S 3p": 11, "the rest": 9}, "shares_of_the_highest_filled_state_percent": {"S 3p": 91, "Ho 5d": 8, "the rest": 1}, "shares_of_the_lowest_empty_state_percent": {"Ho 5d": 81, "S 3p": 10, "the rest": 10}}, "ground_state": {"method": "r²SCAN+rVV10", "program": "our DFT code", "energy_above_hull_meV_per_atom": 0, "magnetic_order_without_4f_moments": "none"}, "notes_on_the_results": {"notes": ["Part of Ho 5d lies far down, among the s bands, which pull its lower mark down to −11.5 eV, and can pull its centre too, which comes out at −3.23 eV, so neither is given as a value.", "The highest energy at which Cs 5p holds most of the states is −7.26 eV, and the next band begins 3.35 eV above that."]}, "run_times": {"this_property": ["Our DFT code, r²SCAN+rVV10 single point with density of states (62 atoms, 3×3×3 k-mesh, 150-point k-mesh for the density of states): 9.0 min on 16 vCPUs (AMD EPYC)."]}}